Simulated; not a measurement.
{"formula": "Pr2Zr2O7", "space_group": "Fd-3m", "property": "infrared spectrum", "method": {"name": "r²SCAN, from the harmonic vibrations at Γ and the Born charges", "program": "our DFT code", "known_error": "In our tests of r²SCAN on 200 measured infrared and Raman lines of 41 crystals, half of the frequencies were within 1.6% and nine in ten within 7%, soft ones worst, but no intensity was compared with a measurement; none of those tests used our PAW files with 4f in the core."}, "notes": ["By symmetry, the optical modes are A1g + Eg + 4T2g, seen in Raman spectra alone; 7T1u, seen in infrared spectra alone; and 3A2u + 3Eu + 2T1g + 4T2u, seen in neither.", "Only a few kinds of bond are examined in naming a mode's motion, so it may also stretch others.", "The lines are at their harmonic, transverse frequencies. Stability away from Γ wasn't calculated. Intensities are areas, averaged over directions and for a mole of the formula as it's written. A relative one has the largest as 100, and is null where symmetry forbids the line. Only the main shares of the kinetic energy are given.", "The remaining notes are on the crystal's structure and ground state.", "Pr is calculated as trivalent, with its 4f electrons held in the core, so their moment and levels are left out. Its PAW file is pslibrary's, regenerated with an added f projector that was set by agreement with VASP.", "Pr's filled 4f level can really lie above the anions' bands, and narrow the gap greatly.", "The gap in r²SCAN is usually too narrow, unless a real 4f level lies inside it."], "values": {"infrared_active_lines": 7, "strongest_line_cm-1": 325, "its_intensity_km_per_mol": 7543, "total_intensity_km_per_mol": 13472, "highest_polar_longitudinal_frequency_cm-1": 662, "lines": [{"frequency_cm-1": 45, "symmetry": "T2u", "relative_intensity": null, "raman_active": false, "kinetic_energy": "Pr 99%"}, {"frequency_cm-1": 86, "symmetry": "Eu", "relative_intensity": null, "raman_active": false, "kinetic_energy": "Pr 89%"}, {"frequency_cm-1": 95, "symmetry": "T1u", "relative_intensity": 4, "raman_active": false, "kinetic_energy": "Zr 45%, Pr 43%"}, {"frequency_cm-1": 125, "symmetry": "T1u", "relative_intensity": 14, "raman_active": false, "kinetic_energy": "Pr 80%"}, {"frequency_cm-1": 132, "symmetry": "T2u", "relative_intensity": null, "raman_active": false, "kinetic_energy": "Zr 95%"}, {"frequency_cm-1": 138, "symmetry": "Eu", "relative_intensity": null, "raman_active": false, "kinetic_energy": "O 66%, Zr 29%"}, {"frequency_cm-1": 192, "symmetry": "T1u", "relative_intensity": 39, "raman_active": false, "kinetic_energy": "Zr 48%, O 44%"}, {"frequency_cm-1": 221, "symmetry": "T1u", "relative_intensity": 2, "raman_active": false, "kinetic_energy": "O 94%"}, {"frequency_cm-1": 243, "symmetry": "A2u", "relative_intensity": null, "raman_active": false, "kinetic_energy": "Pr 69%, O 17%"}, {"frequency_cm-1": 251, "symmetry": "T1g", "relative_intensity": null, "raman_active": false, "kinetic_energy": "O 100%"}, {"frequency_cm-1": 283, "symmetry": "T2u", "relative_intensity": null, "raman_active": false, "kinetic_energy": "O 97%"}, {"frequency_cm-1": 292, "symmetry": "A2u", "relative_intensity": null, "raman_active": false, "kinetic_energy": "Zr 81%, Pr 18%"}, {"frequency_cm-1": 306, "symmetry": "T2g", "relative_intensity": null, "raman_active": true, "kinetic_energy": "O 100%"}, {"frequency_cm-1": 323, "symmetry": "Eg", "relative_intensity": null, "raman_active": true, "kinetic_energy": "O 100%"}, {"frequency_cm-1": 325, "symmetry": "T1u", "relative_intensity": 100, "raman_active": false, "kinetic_energy": "Zr 53%, O 38%", "motion": "stretches Zr–O"}, {"frequency_cm-1": 361, "symmetry": "A2u", "relative_intensity": null, "raman_active": false, "kinetic_energy": "O 82%"}, {"frequency_cm-1": 382, "symmetry": "Eu", "relative_intensity": null, "raman_active": false, "kinetic_energy": "Zr 60%, O 34%", "motion": "stretches Zr–O"}, {"frequency_cm-1": 385, "symmetry": "T1u", "relative_intensity": 0, "raman_active": false, "kinetic_energy": "O 91%"}, {"frequency_cm-1": 410, "symmetry": "T2g", "relative_intensity": null, "raman_active": true, "kinetic_energy": "O 100%"}, {"frequency_cm-1": 487, "symmetry": "A1g", "relative_intensity": null, "raman_active": true, "kinetic_energy": "O 100%"}, {"frequency_cm-1": 490, "symmetry": "T1u", "relative_intensity": 20, "raman_active": false, "kinetic_energy": "O 90%", "motion": "stretches Zr–O"}, {"frequency_cm-1": 533, "symmetry": "T2g", "relative_intensity": null, "raman_active": true, "kinetic_energy": "O 100%"}, {"frequency_cm-1": 551, "symmetry": "T1g", "relative_intensity": null, "raman_active": false, "kinetic_energy": "O 100%", "motion": "stretches Zr–O"}, {"frequency_cm-1": 552, "symmetry": "T2u", "relative_intensity": null, "raman_active": false, "kinetic_energy": "O 99%", "motion": "stretches Zr–O"}, {"frequency_cm-1": 745, "symmetry": "T2g", "relative_intensity": null, "raman_active": true, "kinetic_energy": "O 100%", "motion": "stretches Zr–O"}]}, "structure": {"origin_choice": 2, "cell": {"a": 10.764}, "sites": [["Pr", "16c", 0, 0, 0], ["Zr", "16d", 0.5, 0.5, 0.5], ["O", "8a", 0.125, 0.125, 0.125], ["O", "48f", 0.4171, 0.125, 0.125]], "relaxed_in": "r²SCAN", "starting_structure": "a calculated one from the Materials Project"}, "ground_state": {"method": "r²SCAN", "program": "our DFT code", "energy_above_hull_meV_per_atom": 0, "magnetic_order_without_4f_moments": "none"}, "notes_on_the_results": {"notes": ["The Born charges, as means over directions and each element's atoms, are 4.11 for Pr, 5.63 for Zr and −2.78 for O. A line's dipole needn't follow from the mean Born charges, since their principal values run from −3.96 to −1.93 for O. A flat surface's strongest phonon polariton, at which the permittivity is −1, lies at 619 cm⁻¹."]}, "run_times": {"this_property": ["Our DFT code, r²SCAN DFPT Γ-point phonons, permittivity and Born charges with their ground state (22 atoms, 3×3×3 k-mesh, 4×4×4 k-mesh for the field's response in a reduced basis): 3.6 min on 16 vCPUs (AMD EPYC)."]}}